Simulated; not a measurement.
{"formula": "CrW2Te2Se4", "space_group": "Pc", "property": "surface energy and work function", "of": {"face": "(1 0 0)", "terminations": ["Te, with Cr at 1.85 Å beneath it as cut", "Se, with W at 1.64 Å, Se at 3.29 Å and Se at 6.52 Å beneath it as cut"]}, "method": {"name": "r²SCAN+rVV10 on a slab", "program": "dft", "known_error": "In our r²SCAN tests on four faces of Fe and Ni, work functions were 0.25 to 1.0 eV too low, and Fe's mean surface energy matched measurement; other magnets' are untested."}, "notes": ["The slab was started in the crystal's magnetic order, and no other was tried at the face.", "The surface stress is rough: in our test on one face of a metal, it went from 0.8 to 1.9 N/m with the mesh and the thickness.", "Layers, chains or molecules can stay where they began, with forces under the limit, so the outer atoms' moves are unsure.", "The moments are sizes, for each element's outermost atoms, however deep those lie. Each is within a sphere whose radius is about 0.4 of its atom's shortest bond, so a change in that bond at the face changes the value by that alone.", "The cut breaks no bond between nearest neighbours.", "The slab's two sides differ, so its energy and stress are their means, and any pair of numbers is in the order of the terminations.", "The slab is bare and stoichiometric. A learned potential (PET-OMat) chose its cut, and r²SCAN+rVV10 relaxed it from the crystal's own positions, with its middle held. A reconstruction may have been missed, and no other thickness was tried.", "The values leave out spin–orbit coupling.", "The remaining notes are on the crystal's structure and ground state.", "r²SCAN+rVV10 can give a metal moments that are too large, or that the real one lacks, and can choose the wrong order."], "caution": "The crystal's structure or ground state is in some doubt; see the notes after the results.", "structure": {"cell": {"a": 20.538, "b": 3.372, "c": 5.809, "beta": 95.51}, "sites": [["Cr", "2a", 0, 0.2426, 0], ["W", "2a", 0.3397, 0.25, 0.4461], ["W", "2a", 0.6586, 0.25, 0.2216], ["Te", "2a", 0.0905, 0.2504, 0.3654], ["Te", "2a", 0.9096, 0.2502, 0.3039], ["Se", "2a", 0.2593, 0.25, 0.0852], ["Se", "2a", 0.4201, 0.25, 0.1397], ["Se", "2a", 0.5782, 0.25, 0.528], ["Se", "2a", 0.739, 0.2499, 0.5825]], "relaxed_in": "r²SCAN+rVV10", "starting_structure": "a calculated one from the Alexandria database", "slab": {"atoms": 36, "thickness_A": 20.4, "surface_cell": {"a": 5.81, "b": 6.74, "gamma": 90.0}}}, "values": {"mean_surface_energy_J_per_m2": 0.19, "cleavage_energy_meV_per_A2": 23.4, "work_function_eV": [4.69, 4.79], "mean_tensile_surface_stress_averaged_over_directions_N_per_m": 0.0, "outer_atoms_move_out_from_slab_middle_A": [{"Te": 0.01}, {"Se": 0.01}], "moment_within_spheres_of_topmost_atoms_μB": [{"Cr": 2.84}, {"Cr": 2.84}], "their_moment_within_spheres_in_the_crystal_μB": [{"Cr": 2.83}, {"Cr": 2.83}]}, "ground_state": {"method": "r²SCAN+rVV10", "program": "dft", "energy_above_hull_meV_per_atom": 82, "magnetic_order": "antiferromagnetic"}, "notes_on_the_results": {"notes": ["Another cut of this face gives 0.19 J/m², as the mean of its two sides.", "The remaining notes are on the crystal's structure and ground state.", "The crystal's structure is within 0.1 Å of space group R3m.", "The crystal's relaxation began in space group P3m1 with 9 atoms in the primitive cell, and didn't keep that symmetry.", "The ground state's bands, in r²SCAN+rVV10, touch or overlap only slightly, and that functional can close a real gap."]}, "run_times": {"this_property": ["The learned potential PET-OMat, first guess at the structure, which DFT may not use (36 atoms): 11 s on 4 vCPUs (Intel Xeon).", "The learned potential PET-OMat, screening and relaxations of candidate slabs (at most 96 atoms, 5 faces): 3.7 min on 16 vCPUs (AMD EPYC).", "r²SCAN+rVV10 relaxation in a fixed cell, 2 runs (36 atoms, 42 k-points, spin-polarised, cell with vacuum): 2.8 min (4 steps) and 6.0 min (6 steps) on 16 vCPUs (Intel Xeon).", "r²SCAN+rVV10 single point, 3 runs (36 atoms, spin-polarised): from 3.6 min (90 k-points, cell with vacuum) to 9.7 min (360 k-points) on 16 vCPUs (Intel Xeon), summing to 18 min.", "Together these used 8.1 vCPU-hours.", "These runs were for 2 cuts of its faces together."]}}